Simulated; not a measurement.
{"formula": "CuRuO4", "space_group": "I4_1/a", "property": "magnetic ground state among collinear orders", "method": {"name": "r²SCAN+U+rVV10 (U = 3 eV on Cu)", "program": "dft", "known_error": "It can choose the wrong order, or give one to a crystal that really has none, and on three antiferromagnets of divalent Cu in our tests, r²SCAN with a U made the strongest coupling 1.3 to 1.9 times the measured one. Its competing phases and elements may have used any of our builds. Put on one zero, their energies agreed within 0.13 meV per atom in nine of ten, but about one magnetic run in fifty ended in another state."}, "caution": "Some of these results are doubtful; see the notes after them.", "structure": {"origin_choice": 2, "cell": {"a": 4.69, "c": 12.42}, "sites": [["Cu", "4a", 0, 0.25, 0.125], ["Ru", "4b", 0, 0.25, 0.625], ["O", "16f", 0.2067, -0.0003, 0.6946]], "relaxed_in": "r²SCAN+U+rVV10 (U = 3 eV on Cu)", "starting_structure": "a calculated one from the Alexandria database"}, "values": {"magnetic_order": "none", "kind_of_order_is_decided_in_this_method": true, "net_moment_μB_per_formula_unit": 0.0}, "ground_state": {"method": "r²SCAN+U+rVV10", "program": "dft", "energy_above_hull_meV_per_atom": 153}, "notes_on_the_results": {"notes": ["The crystal's relaxation moved far from the starting structure.", "Another structure of this formula, one from Alexandria in space group Pnc2, lies 102 meV per atom below the crystal.", "No lower state came from starting with parallel or opposed spins.", "The crystal comes out as a metal with its U, which suits insulators: a U favours moments, and an order of charges or orbitals that would open a gap can be missed."]}}